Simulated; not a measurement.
{"formula": "SrFe4Sb12", "space_group": "Im-3", "property": "Bader charges", "method": {"name": "r²SCAN, with Bader's analysis of the density", "program": "our DFT code", "known_error": "In our tests on over 100 crystals, our DFT code's and VASP's mean charges of an element differed by 0.01 e in the median, and by about 0.3 e at most, in perchlorates, where our DFT code's match a calculation with all the electrons."}, "notes": ["A Bader charge is not an oxidation state: in a salt it's usually smaller, and in an alloy it also counts how the atoms share the space.", "Our own script averages the atoms' charges, and gives any maximum of the density on a bond between two like atoms of a non-metal or metalloid to those atoms.", "Electrons between the atoms, as in an electride, count as an atom's unless the density has a maximum there.", "The values leave out spin–orbit coupling.", "The remaining notes are on the crystal's structure and ground state.", "r²SCAN puts the magnetic metals Cr, Fe and Co too low in energy beside many of their compounds, so one that has been made can seem unstable, most of all where that element is among its competing phases.", "r²SCAN can give a metal moments that are too large, or that the real one lacks, and can choose the wrong order."], "values": {"mean_charges_e": {"Sr": 1.38, "Fe": 0.01, "Sb": -0.12}, "mean_basin_volumes_Å3": {"Sr": 18.8, "Fe": 13.6, "Sb": 26.6}}, "structure": {"cell": {"a": 9.224}, "sites": [["Sr", "2a", 0, 0, 0], ["Fe", "8c", 0.25, 0.25, 0.25], ["Sb", "24g", 0, 0.1606, 0.3381]], "relaxed_in": "r²SCAN", "starting_structure": "a calculated one from the Materials Project"}, "ground_state": {"method": "r²SCAN", "program": "our DFT code", "energy_above_hull_meV_per_atom": 41, "magnetic_order": "antiferromagnetic"}, "run_times": {"this_property": ["Our DFT code, r²SCAN single point with Bader charges (34 atoms, 128 k-points, spin-polarised): 75 s on 16 vCPUs (AMD EPYC)."]}}